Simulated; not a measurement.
{"formula": "Rb2Cu(H2P2O7)2·2H2O", "space_group": "P-1", "property": "band gap", "method": {"name": "HSE06, without phonons or spin–orbit coupling", "program": "dft", "known_error": "In our tests on nine magnetic oxides of copper, HSE06's gap was always wider than the measured one, by 1.4 eV on average."}, "notes": ["The least direct gap is taken within one spin.", "Excitations within a partly filled d shell can absorb light far below this gap.", "Coordinates of k are in the reciprocal axes of the conventional cell.", "The remaining notes are on the crystal's structure and ground state.", "r²SCAN can choose the wrong magnetic order, or give one to a crystal that really has none."], "caution": "The crystal's structure or ground state is in some doubt; see the notes after the results.", "structure": {"cell": {"a": 6.887, "b": 7.458, "c": 7.827, "alpha": 83.72, "beta": 71.87, "gamma": 84.32}, "sites": [["Rb", "2i", 0.3906, 0.7738, 0.2205], ["Cu", "1a", 0, 0, 0], ["H", "2i", 0.1154, 0.3164, 0.7636], ["H", "2i", 0.132, 0.1864, 0.6157], ["H", "2i", 0.2477, 0.4557, 0.0287], ["H", "2i", 0.4457, 0.2298, 0.3952], ["P", "2i", 0.1734, 0.2302, 0.2334], ["P", "2i", 0.2472, 0.6885, 0.7577], ["O", "2i", 0.0552, 0.2133, 0.7385], ["O", "2i", 0.0659, 0.7284, 0.6657], ["O", "2i", 0.1969, 0.1136, 0.0815], ["O", "2i", 0.2312, 0.8286, 0.887], ["O", "2i", 0.2391, 0.4956, 0.8388], ["O", "2i", 0.2648, 0.4162, 0.1536], ["O", "2i", 0.264, 0.1497, 0.3781], ["O", "2i", 0.435, 0.7122, 0.5854]], "relaxed_in": "r²SCAN", "starting_structure": "a calculated one from the Materials Project"}, "values": {"band_gap_eV": 4.57, "gap_type": "indirect, but nearly direct", "valence_top_at": "Γ", "conduction_bottom_at": "zone-boundary point k = (0.5, 0.5, 0)", "least_direct_gap_eV": 4.59, "least_direct_gap_at": "zone-boundary point k = (0.5, 0, 0)", "sizes_of_the_largest_moments_within_atomic_spheres_μB": {"Cu": 0.81}}, "ground_state": {"method": "r²SCAN", "program": "dft", "energy_above_hull_meV_per_atom": 5, "band_gap_eV": 1.47, "magnetic_order": "ferromagnetic", "kind_of_order_is_decided_in_this_method": false}, "notes_on_the_results": {"notes": ["Both edges belong to the minority spin.", "The remaining notes are on the crystal's structure and ground state.", "The magnetic order is undecided, since the lowest states are too close to rank with confidence."]}, "run_times": {"this_property": ["HSE06 single point with band energies (31 atoms, 3×3×3 k-mesh, bands at 8 k-points, spin-polarised): 81 s on 16 vCPUs (AMD EPYC)."]}}